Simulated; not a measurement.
{"material": "amorphous SiO₂/largely crystalline HfO₂ with an oxide layer of 75% Li and 25% Pb", "family": "dipole layers between amorphous silica and largely crystalline hafnia", "design": {"dopant": "Li", "codopant": "Pb", "share": 25}, "added_cations_1e14_per_cm2": {"Li": 5.44, "Pb": 1.81}, "method": "Learned potentials made this structure. NEP89 quenched the two films, and PET-MAD relaxed them, and then, with every mass set to 25 u, melted the middle of the stack at 5000 K, held it at 3200 K for 4.5 ps, cooled it to 1400 K in 9 ps and then to 100 K, and relaxed it. r²SCAN at 500 eV (PAW, Γ point, dipole correction) then relaxed it for up to 12 steps, towards 0.12 eV/Å. Atoms tagged 0 stayed where the potentials put them, and those tagged 2 moved as one body. The undoped stacks' and crystalline oxides' values were calculated beforehand in the DFT code, with the same PAW files. A threshold shift is the vacuum step of a blank, which is the same stack with a layer of HfO₂, less this stack's.", "check_against_measurements": "This method missed its check: for six elements, differences between mean shifts were 0.32 V off, where 0.25 was allowed and predicting no change gives 0.44. That supports a large change's direction, and not its size. The other quantities are unchecked. No measured shift was compared for Li. No measured shift was compared for Pb.", "limits": "There is no silicon channel, gate metal or fixed charge, and the layer was put at the interface by hand. The potentials have no explicit long-range electrostatics. PET-MAD's energies favour large dipoles more than r²SCAN's do, so it probably exaggerates differences between layers. The slab's free faces can set its gap. The melt's height is fixed by an assumed volume for each oxide, which the added thickness mostly repeats.", "note": "This is one small glass. Its step scatters from glass to glass by 0.6 to 1.2 V, depending on the layer, so only the mean of many is a prediction. A state's shares are as the DFT code divides it among the atoms, and another division would give other shares.", "zero_of_the_shifts": "The blank only adds HfO₂ to HfO₂, which should shift nothing, yet its vacuum step lies 0.26 ± 0.05 V from that of the stack with no layer, for an unknown cause. So the zero of these shifts is unsure by about that much, and those from the blank were mostly more negative than the measured ones.", "threshold_shift_of_all_cells_V": {"mean": -0.996, "standard_error": 0.079, "cells": 126, "mean_from_the_stack_with_no_layer": -0.726}, "r2SCAN": {"vacuum_step_hafnia_less_silica_eV": 0.921, "slab_gap_eV": 3.343, "highest_filled_state_shares": {"O": 0.96, "Si": 0.0, "Hf": 0.04, "Li": 0.0, "Pb": 0.0}, "lowest_empty_state_shares": {"O": 0.66, "Si": 0.25, "Hf": 0.01, "Li": 0.01, "Pb": 0.07}, "threshold_shift_V": -1.468, "largest_force_left_eV_per_angstrom": 0.09, "dopants": {"Li": {"effective_coordination_number": 3.13, "oxygen_bond_angstrom": 1.997, "share_of_its_oxygens_on_Si": 0.5, "share_of_its_oxygens_on_Hf": 0.6}, "Pb": {"effective_coordination_number": 3.72, "oxygen_bond_angstrom": 2.394, "share_of_its_oxygens_on_Si": 0.71, "share_of_its_oxygens_on_Hf": 0.43}}, "Si_O_Si_bridges": 42, "oxygens_on_one_Si": 11, "O_O_bonds": 0}, "structure_from_the_learned_potentials": {"cell_angstrom": [10.5, 10.5, 28.0], "elements": "O O Si Si O O O O O Si O O O Si Si Si O O Si O Si O O Si O Si O Si O O O O O O O Si Si O Si O Si Si Si O O O Si Si O Si O O O O Si O O Si O O O O O O Si O O O O O Si O Hf O O O O Hf Hf Hf O O O O O Hf O Hf O Hf O O O O Hf Hf O O Hf O O O Hf Hf Hf O O O O Hf O O Hf O O Hf Hf O O O O O O O O Hf O Hf O O O O Hf O O O Hf Hf O Hf O O Hf O Li Li Li Li O O Pb Li Li O Pb O O", "tags": "0101110001010011111010110011101101100000001000010100000110111011010100112212122211112121211122221212111212221122211211221221111211121221222112121111111111111", "positions_angstrom": [[4.548, 9.423, 6.202], [9.855, 3.482, 9.278], [1.286, 8.733, 8.811], [0.632, 2.544, 9.676], [4.497, 3.804, 18.482], [3.46, 1.238, 10.783], [8.358, 1.677, 8.372], [8.595, 7.397, 7.666], [8.01, 4.345, 7.477], [4.514, 6.711, 10.134], [7.079, 8.586, 5.712], [0.408, 1.515, 10.897], [4.397, 6.359, 8.589], [4.321, 5.8, 7.092], [2.791, 7.175, 11.946], [3.375, 0.649, 12.331], [8.933, 8.741, 9.86], [4.225, 8.686, 15.319], [7.484, 7.122, 13.382], [0.946, 1.65, 8.354], [9.304, 7.346, 9.114], [2.76, 8.645, 8.124], [5.908, 1.424, 9.609], [2.876, 3.241, 14.042], [8.089, 6.135, 5.486], [7.242, 4.876, 6.133], [4.657, 10.329, 12.692], [4.403, 2.017, 9.701], [3.721, 8.003, 10.812], [6.336, 0.711, 5.23], [3.584, 7.152, 13.311], [3.267, 5.757, 10.913], [6.229, 2.314, 7.27], [1.235, 7.146, 12.068], [2.743, 4.011, 12.596], [0.662, 1.818, 6.743], [0.393, 9.435, 6.136], [3.767, 2.085, 8.204], [6.037, 2.273, 5.672], [2.039, 2.406, 6.168], [8.977, 3.139, 7.941], [6.831, 1.205, 8.27], [0.702, 10.464, 11.326], [0.237, 0.528, 5.837], [6.647, 10.227, 7.649], [4.456, 2.57, 5.531], [3.451, 2.866, 6.787], [8.523, 9.144, 11.39], [1.895, 8.942, 5.694], [3.021, 4.112, 11.033], [9.952, 2.892, 6.658], [6.951, 3.549, 5.16], [3.434, 4.455, 7.069], [9.718, 8.455, 5.543], [8.378, 7.651, 6.078], [4.366, 3.545, 10.325], [1.736, 3.664, 10.156], [3.227, 8.516, 6.55], [5.952, 6.525, 10.705], [7.21, 5.539, 13.062], [1.879, 10.438, 12.451], [3.613, 6.975, 6.222], [1.48, 3.244, 14.847], [6.092, 8.004, 13.448], [6.135, 9.835, 6.152], [9.031, 6.069, 10.019], [0.512, 7.299, 8.988], [8.434, 7.742, 12.225], [0.296, 9.447, 7.749], [5.799, 5.492, 6.526], [4.788, 7.521, 14.387], [1.326, 9.604, 10.133], [1.63, 0.093, 21.31], [5.465, 8.847, 20.831], [7.228, 3.651, 18.983], [0.262, 0.097, 22.783], [1.914, 7.023, 19.249], [9.467, 1.842, 22.41], [1.63, 7.093, 21.309], [9.467, 8.841, 22.413], [5.264, 0.725, 15.722], [1.552, 0.132, 15.74], [2.641, 1.998, 17.094], [7.092, 7.123, 19.255], [5.51, 7.096, 22.789], [9.065, 6.365, 16.354], [8.322, 0.092, 22.838], [3.011, 5.344, 18.8], [2.742, 1.843, 21.026], [6.165, 5.436, 18.608], [4.09, 3.724, 14.938], [7.399, 5.435, 17.058], [0.263, 7.096, 22.783], [8.322, 3.593, 22.837], [4.215, 8.841, 22.414], [6.879, 7.093, 21.315], [1.87, 5.467, 17.169], [0.215, 5.349, 20.826], [0.818, 0.542, 17.604], [7.99, 1.843, 21.027], [5.976, 3.004, 12.907], [7.483, 8.861, 17.076], [3.5, 10.279, 16.269], [1.63, 3.593, 21.309], [6.537, 0.088, 17.323], [8.322, 7.092, 22.84], [5.511, 0.095, 22.787], [7.991, 5.344, 21.026], [8.363, 7.194, 14.702], [3.519, 1.985, 18.961], [7.993, 8.842, 21.027], [5.511, 3.595, 22.789], [4.214, 5.342, 22.415], [10.302, 2.272, 17.506], [9.773, 4.466, 16.412], [4.215, 1.842, 22.416], [5.97, 4.348, 14.338], [4.519, 6.513, 18.33], [0.216, 8.847, 20.826], [5.464, 5.348, 20.832], [7.9, 1.363, 16.937], [0.262, 3.594, 22.781], [3.07, 3.594, 22.837], [0.344, 7.266, 15.763], [9.616, 7.037, 18.146], [8.193, 3.276, 17.254], [6.796, 3.34, 15.758], [6.88, 0.092, 21.315], [4.567, 0.413, 18.113], [7.246, 10.346, 19.201], [7.223, 10.006, 11.52], [3.07, 0.092, 22.838], [1.021, 7.74, 17.572], [0.215, 1.848, 20.824], [2.744, 8.843, 21.023], [1.954, 0.533, 19.2], [9.466, 5.343, 22.411], [6.878, 3.593, 21.315], [5.464, 1.848, 20.831], [1.174, 3.618, 16.843], [2.555, 9.04, 17.539], [3.069, 7.093, 22.836], [8.408, 8.656, 18.81], [2.742, 5.343, 21.025], [0.229, 7.569, 13.876], [4.905, 2.612, 16.284], [3.735, 8.494, 19.146], [5.642, 9.052, 11.801], [5.287, 6.16, 15.027], [10.242, 9.438, 17.991], [7.321, 4.754, 10.882], [1.311, 1.075, 14.232], [0.278, 6.182, 10.763], [9.878, 9.882, 12.013], [6.554, 0.917, 13.595], [1.963, 3.529, 19.102], [3.099, 1.704, 13.55]]}, "structure_after_r2SCAN": {"cell_angstrom": [10.5, 10.5, 28.0], "elements": "O O Si Si O O O O O Si O O O Si Si Si O O Si O Si O O Si O Si O Si O O O O O O O Si Si O Si O Si Si Si O O O Si Si O Si O O O O Si O O Si O O O O O O Si O O O O O Si O Hf O O O O Hf Hf Hf O O O O O Hf O Hf O Hf O O O O Hf Hf O O Hf O O O Hf Hf Hf O O O O Hf O O Hf O O Hf Hf O O O O O O O O Hf O Hf O O O O Hf O O O Hf Hf O Hf O O Hf O Li Li Li Li O O Pb Li Li O Pb O O", "tags": "0101110001010011111010110011101101100000001000010100000110111011010100112212122211112121211122221212111212221122211211221221111211121221222112121111111111111", "positions_angstrom": [[4.548, 9.423, 6.202], [9.87, 3.477, 9.266], [1.286, 8.733, 8.811], [0.649, 2.552, 9.68], [4.983, 3.48, 18.483], [3.53, 1.173, 10.762], [8.358, 1.677, 8.372], [8.595, 7.397, 7.666], [8.01, 4.345, 7.477], [4.484, 6.685, 10.143], [7.079, 8.586, 5.712], [0.422, 1.52, 10.893], [4.397, 6.359, 8.589], [4.321, 5.8, 7.092], [2.879, 7.127, 12.022], [3.513, 0.512, 12.284], [9.013, 8.71, 9.851], [4.562, 8.463, 15.326], [7.82, 6.976, 13.393], [0.946, 1.65, 8.354], [9.341, 7.294, 9.111], [2.76, 8.645, 8.124], [5.929, 1.419, 9.604], [3.204, 3.085, 14.051], [8.089, 6.135, 5.486], [7.242, 4.876, 6.133], [4.73, 10.08, 12.582], [4.422, 2.003, 9.697], [3.664, 7.964, 10.792], [6.336, 0.711, 5.23], [3.884, 7.047, 13.244], [3.274, 5.711, 10.949], [6.229, 2.314, 7.27], [1.343, 7.172, 12.297], [2.921, 3.903, 12.645], [0.662, 1.818, 6.743], [0.393, 9.435, 6.136], [3.767, 2.085, 8.204], [6.037, 2.273, 5.672], [2.039, 2.406, 6.168], [8.977, 3.139, 7.941], [6.831, 1.205, 8.27], [0.765, 10.489, 11.333], [0.237, 0.528, 5.837], [6.647, 10.227, 7.649], [4.456, 2.57, 5.531], [3.451, 2.866, 6.787], [8.639, 9.097, 11.383], [1.895, 8.942, 5.694], [3.061, 4.068, 11.066], [9.952, 2.892, 6.658], [6.951, 3.549, 5.16], [3.434, 4.455, 7.069], [9.718, 8.455, 5.543], [8.378, 7.651, 6.078], [4.4, 3.528, 10.313], [1.787, 3.606, 10.189], [3.227, 8.516, 6.55], [5.921, 6.537, 10.741], [7.523, 5.423, 12.968], [1.949, 10.474, 12.448], [3.613, 6.975, 6.222], [1.852, 2.996, 14.913], [6.439, 7.866, 13.49], [6.135, 9.835, 6.152], [9.0, 6.049, 10.028], [0.512, 7.299, 8.988], [8.723, 7.672, 12.217], [0.296, 9.447, 7.749], [5.799, 5.492, 6.526], [5.092, 7.34, 14.346], [1.358, 9.62, 10.125], [2.174, -0.226, 21.304], [6.009, 8.528, 20.825], [7.739, 3.335, 18.926], [0.805, -0.223, 22.777], [2.472, 6.751, 19.242], [10.011, 1.523, 22.404], [2.173, 6.774, 21.303], [10.011, 8.522, 22.407], [5.657, 0.468, 15.69], [1.92, -0.084, 15.72], [3.136, 1.698, 17.075], [7.596, 6.78, 19.241], [6.054, 6.777, 22.783], [9.464, 6.074, 16.358], [8.866, -0.227, 22.832], [3.502, 5.037, 18.797], [3.286, 1.524, 21.02], [6.64, 5.115, 18.609], [4.47, 3.527, 14.901], [7.782, 5.108, 16.971], [0.806, 6.776, 22.777], [8.865, 3.274, 22.831], [4.758, 8.522, 22.408], [7.422, 6.774, 21.309], [2.301, 5.177, 17.204], [0.758, 5.029, 20.82], [1.239, 0.192, 17.632], [8.534, 1.524, 21.021], [6.252, 2.982, 12.752], [7.941, 8.517, 17.048], [3.873, 10.081, 16.272], [2.173, 3.274, 21.303], [6.972, -0.26, 17.293], [8.865, 6.773, 22.834], [6.054, -0.224, 22.782], [8.534, 5.025, 21.02], [8.81, 6.93, 14.638], [4.012, 1.658, 18.962], [8.536, 8.523, 21.021], [6.054, 3.276, 22.783], [4.758, 5.023, 22.409], [10.72, 1.942, 17.509], [10.209, 4.193, 16.44], [4.759, 1.522, 22.41], [6.342, 4.168, 14.306], [5.006, 6.185, 18.286], [0.759, 8.528, 20.82], [6.008, 5.028, 20.826], [8.279, 1.053, 16.863], [0.805, 3.275, 22.775], [3.613, 3.274, 22.831], [0.747, 6.959, 15.799], [10.056, 6.692, 18.146], [8.63, 2.961, 17.179], [7.261, 3.051, 15.585], [7.423, -0.227, 21.31], [5.015, 0.071, 18.097], [7.716, 10.038, 19.157], [7.287, 9.861, 11.511], [3.614, -0.227, 22.832], [1.452, 7.384, 17.603], [0.758, 1.528, 20.818], [3.287, 8.524, 21.017], [2.438, 0.24, 19.185], [10.01, 5.024, 22.405], [7.422, 3.274, 21.309], [6.007, 1.529, 20.825], [1.596, 3.312, 16.932], [2.867, 8.816, 17.498], [3.613, 6.773, 22.83], [8.853, 8.343, 18.809], [3.286, 5.024, 21.019], [0.47, 7.53, 14.092], [5.278, 2.36, 16.262], [4.08, 8.196, 19.105], [5.788, 8.796, 11.793], [5.596, 5.956, 14.93], [10.661, 9.109, 18.012], [7.247, 4.67, 10.83], [1.595, 1.002, 14.334], [-0.27, 6.565, 11.484], [9.938, 9.906, 12.001], [6.685, 0.794, 13.519], [2.446, 3.214, 19.069], [3.462, 1.575, 13.509]]}, "run_times": ["melt and quench of 2 cells with the learned potential PET-MAD, 64 runs (157 atoms): 3,296 to 5,521 s each on 4 vCPUs (AMD EPYC, Intel Xeon).", "r²SCAN relaxation, 126 runs (157 atoms): 100 to 691 s each on 16 vCPUs (AMD EPYC, Intel Xeon).", "HSE06 single point, 4 runs (157 atoms): 333 to 671 s each on 16 vCPUs (AMD EPYC, Intel Xeon)."]}